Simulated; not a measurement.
{"formula": "Zr4GeN2", "space_group": "Cmcm", "property": "relaxed structure and formation energy", "method": {"name": "r²SCAN", "program": "dft", "known_error": "On compounds other than oxides and halides in our tests, it missed measured formation enthalpies by 0.06 eV per atom and volumes by 1.6% on average. Its competing phases and elements may have used any of our builds. Put on one zero, their energies agreed within 0.13 meV per atom in nine of ten, but about one magnetic run in fifty ended in another state."}, "notes": ["A learned potential took the relaxation's first steps, and DFT finished it. No distortion of lower symmetry was looked for, except any that an order of spins or orbitals brings, so the crystal may be unstable against one.", "The hull is built from a list of measured and predicted phases of these elements, in the same method. Most of those were relaxed by a learned potential and then loosely by DFT, which in a few left the potential's cell as it was.", "In our tests the cohesive energies of 22 transition metals missed by 0.4 eV per atom on average, and a compound carries its elements' errors in proportion.", "The states at the Fermi level are averaged over about 0.1 eV.", "A label such as Zr1 counts that element's sites, in the structure's order.", "The formation energy is relative to ω-Zr (lower in r²SCAN than its usual form), diamond Ge and N₂ molecules.", "Our list of phases has no other structure of this formula, so none was compared."], "structure": {"cell": {"a": 3.462, "b": 10.982, "c": 11.467}, "sites": [["Zr", "4a", 0, 0, 0], ["Zr", "4c", 0, 0.4246, 0.25], ["Zr", "8f", 0, 0.2638, 0.606], ["Ge", "4c", 0, 0.1101, 0.25], ["N", "8f", 0, 0.3671, 0.0628]], "relaxed_in": "r²SCAN", "before_relaxation": {"source": "a calculated one from the Alexandria database", "space_group": "Cmcm", "cell": {"a": 3.476, "b": 11.033, "c": 11.547}, "sites": [["Zr", "4a", 0, 0, 0], ["Zr", "4c", 0, 0.4245, 0.25], ["Zr", "8f", 0, 0.2631, 0.6061], ["Ge", "4c", 0, 0.1108, 0.25], ["N", "8f", 0, 0.3672, 0.0626]]}}, "values": {"formation_energy_eV_per_atom": -1.418, "energy_above_hull_meV_per_atom": 71, "cohesive_energy_eV_per_atom": 6.59, "band_gap_eV": 0.0, "states_at_fermi_level_per_eV_per_atom": 0.4, "unenhanced_sommerfeld_coefficient_mJ_per_K2_per_mol_of_atoms": 0.95, "density_g_per_cm3": 7.09, "volume_Å3_per_atom": 15.57, "magnetic_order": "none", "dimensions_of_bonding": 3, "is_polar": false, "nearest_neighbours_Å": {"Zr–N": 2.24, "Zr–Ge": 2.67}, "neighbours": {"Zr1": "4 N at 2.38 Å, 2 Ge at 3.11 Å and 12 Zr at 3.14 to 3.46 Å", "Zr2": "2 N at 2.24 Å (147° apart), 2 Ge at 2.67 Å and 10 Zr (4 at 3.16, 4 at 3.45 and 2 at 3.46 Å) [1 more Ge at 3.45 Å]", "Zr3": "3 N (1 at 2.24 and 2 at 2.30 Å), 2 Ge at 2.76 Å and 10 Zr at 3.00 to 3.46 Å", "Ge": "8 Zr (2 at 2.67, 4 at 2.76 and 2 at 3.11 Å)", "N": "6 Zr (2 at 2.24, 2 at 2.30 and 2 at 2.38 Å) [NZr₆ octahedron, angles 83 to 97°]"}, "shortest_distances_of_other_pairs_Å": {"Ge–Ge": 3.46}, "lowest_mixture_of_other_formulas": [{"formula": "Zr3GeN", "space_group": "Cmcm", "share_of_atoms": 0.714, "formation_energy_eV_per_atom": -1.303, "structure_is_from": "Alexandria"}, {"formula": "ZrN", "space_group": "P6_3/mmc", "share_of_atoms": 0.286, "formation_energy_eV_per_atom": -1.953, "structure_is_from": "our own calculations"}], "energy_above_that_mixture_meV_per_atom": 71}, "notes_on_the_results": {"notes": ["Through its 4 N, Zr1 shares edges with 4 Zr, and corners with 12 Zr (Zr–N–Zr 93 to 175°). Through its 2 N, Zr2 shares corners with 10 Zr (Zr–N–Zr 88 to 166°). Through its 3 N, Zr3 shares edges with 3 Zr, and corners with 9 Zr (Zr–N–Zr 88 to 175°). That count leaves out Ge.", "The ZrN in the mixture lies 16 meV per atom below a measured form, which is in space group Fm-3m (COD 1538058).", "No lower state came from starting with parallel spins."]}, "run_times": {"relaxation_and_ground_state": ["The learned potential PET-MAD, first guess at the structure, which DFT may not use (14 atoms): 14 s on 4 vCPUs (AMD EPYC).", "r²SCAN single point, 5 runs (14 atoms): from 11 s (180 k-points, light settings) to 35 s (450 k-points) on 4 vCPUs, summing to 1.9 min.", "r²SCAN relaxation (14 atoms, 192 k-points, 7 steps): 76 s on 4 vCPUs (AMD EPYC 7R43).", "r²SCAN single point with band energies (14 atoms, 216 k-points, bands at 206 k-points): 38 s on 4 vCPUs (AMD EPYC).", "Together these used 16 vCPU-minutes."]}}